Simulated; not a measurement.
{"formula": "Li3P", "space_group": "P6_3/mmc", "property": "point defect", "of": {"defect": "V on Li's site", "site": ["Li", "4f", "1/3", "2/3", 0.5843]}, "method": {"name": "r²SCAN supercell at one k-point, searched from several starting structures in PBEsol, corrected for its size, and set against HSE06's band edges", "program": "VASP 6.6.1, with our DFT code for the band edges and the permittivity, and pydefect 0.10.1 for the correction", "known_error": "Twenty-nine levels of Ti to Cu, nearly all in tetrahedral semiconductors, were 0.2 eV from measured ones on average, but both in gaps of over 3.5 eV were 0.8 too high; formation energies were 0.5 eV off for Schottky and Frenkel pairs, nearly all in halides, and a like calculation of neutral oxygen vacancies was 0.8 eV off."}, "notes": ["Aligned by the mean electrostatic potential, HSE06's valence-band top lies 0.32 eV below r²SCAN's, and its conduction-band bottom 0.13 eV below r²SCAN's, whose gap is 1.11 eV with the supercell's settings. Unless it is said below, a deep level stays put while those edges move, so its depth changes by that edge's shift.", "Where V has a partly filled d or f shell, its levels are less sure, since r²SCAN misplaces such a shell."], "caution": "Some of these results are doubtful; see the notes after them.", "structure": {"cell": {"a": 4.229, "c": 7.557}, "sites": [["Li", "2b", 0, 0, 0.25], ["Li", "4f", "1/3", "2/3", 0.5843], ["P", "2c", "1/3", "2/3", 0.25]], "relaxed_in": "r²SCAN", "starting_structure": "a measured one from the Crystallography Open Database"}, "values": {"host_band_gap_eV": 1.3, "stable_charges": [2, 1, 0], "transition_levels": [{"charges": "+2/+1", "above_valence_band_eV": 0.39, "below_conduction_band_eV": 0.92}, {"charges": "+1/0", "above_valence_band_eV": 1.3, "below_conduction_band_eV": 0.01}], "formation_energy_with_fermi_level_at_valence_band_top_eV": {"+4": 1.0, "+3": 0.38, "+2": 0.05, "+1": 0.43, "0": 1.73, "-1": 3.46}, "formation_energy_with_fermi_level_in_mid_gap_eV": 1.08, "growth_for_these_energies": {"favours_the_defect": "most", "chemical_potentials_from_elements_at_0_K_eV": {"V": -0.33, "Li": -0.41}, "in_equilibrium_with": ["solid V₃P from the Materials Project"]}, "unpaired_electrons": {"+2": 2, "+1": 3, "0": 4}, "capture_of_a_carrier": {"charge_before": 2, "captures": "electron", "zero_phonon_line_eV": 0.92, "relaxation_energy_eV": 0.41, "mean_phonon_energy_meV": 37, "huang_rhys_factor": 11.1, "classical_barrier_to_nonradiative_capture_eV": 0.16, "emission_peak_if_radiative_eV": 0.51, "emission_width_at_300_K_eV": 0.37}}, "ground_state": {"method": "r²SCAN", "program": "our DFT code", "energy_above_hull_meV_per_atom": 0, "magnetic_order": "none"}, "notes_on_the_results": {"notes": ["Charges from +4 to −2 were calculated, in a supercell of 64 atoms whose images lie 10.5 Å apart. There, at one mean-value k-point, away from Γ, VASP relaxed 39 defect structures with PBEsol, and then, with r²SCAN, the best at each charge that the defect held. A relaxation stops, often at its first step in the second functional, once it is predicted to gain under 4 meV more in the first or 8 meV in the second, and that gain is counted. One that runs out of steps may have up to 50 meV left. The size correction (after Kumagai and Oba) uses a static permittivity of 10.9 to 11.0 by axis. Of two sites it is on the one that is lowest at a charge of +4, by 1.02 eV in PBEsol. Its other charges were started only there, and on another site its levels may differ.", "No negative state was found to be stable in the gap (though the crossing (0/−1) lies only 0.43 eV inside the conduction band).", "At a charge of +2, with two unpaired electrons and 91% of the atoms' spin on one V, it has 4 P at 2.42 to 2.49 Å and 7 Li at 2.60 to 2.91 Å, where Li had 7 Li at 2.50 to 2.75 Å and 4 P at 2.53 to 2.74 Å. At a charge of +1, with three unpaired electrons and 92% of the atoms' spin on one V, it has 4 P at 2.42 to 2.65 Å and 7 Li at 2.61 to 2.87 Å, where Li had 7 Li at 2.50 to 2.75 Å and 4 P at 2.53 to 2.74 Å. At a charge of 0, with four unpaired electrons and 89% of the atoms' spin on one V, it has 4 P at 2.45 to 2.75 Å and 7 Li at 2.65 to 2.88 Å, where Li had 7 Li at 2.50 to 2.75 Å and 4 P at 2.53 to 2.74 Å.", "At a charge of +2 the defect can capture an electron from the conduction-band bottom, which frees 0.92 eV. The atoms then move, by 1.7 amu^½ Å in mass-weighted distance, and give 0.41 eV to phonons, so the emission peaks at 0.51 eV. Of that relaxation, 0.16 eV is the correction for the cell's size, mostly for the ions' polarisation beyond it. The motion and its forces are only those within the cell. By the forces that set off that motion, the phonons' mean energy is 37 meV, and so the Huang–Rhys factor is 11. That makes the band 0.29 eV wide at half its height in the cold, and 0.37 eV at 300 K. The two states' parabolas cross 0.16 eV up, which is the classical barrier to capture without light. Any error in HSE06's gap passes into these energies. Stiff modes rule the phonons' mean energy, so the Huang–Rhys factor is a lower bound. This isn't the light of a transition within V's own d or f shells, which wasn't calculated. In our tests in GaN, this method's emission peaks were 0.15 to 0.9 eV too low.", "With the Fermi level at the valence-band top, the formation energy is 7.49 eV at a charge of −2. By these runs that charge is never stable, and in a larger cell the defect may not keep it.", "The size correction reaches 3.3 eV, so the energy at a charge of +4 and +3 is less sure. Only the nearest neighbours are listed, so longer bonds may be left out.", "The remaining notes are on the crystal's structure and ground state.", "Learned potentials relaxed some other structures of this formula and put them higher, and DFT didn't calculate them, so one may still be lower.", "At its size, the gap in r²SCAN is typically 20 to 40% too narrow, by our tests, and can be under half the real one."]}, "run_times": {"this_property": ["Our DFT code, r²SCAN single point (8 atoms, 108 k-points): 4 s on 4 vCPUs (Intel Xeon).", "Our DFT code, HSE06 single point with band energies (8 atoms, 196 k-points, bands at 2 k-points): 25 s on 16 vCPUs (Intel Xeon).", "Our DFT code, r²SCAN single point with band energies (8 atoms, 196 k-points, bands at 4 k-points): 6 s on 4 vCPUs (Intel Xeon).", "Our DFT code, r²SCAN DFPT Γ-point phonons, permittivity and Born charges with their ground state (8 atoms, 196 k-points, further k-points of its own for the field's response): 17 s on 16 vCPUs (Intel Xeon).", "pydefect, finite-size charge corrections, 41 runs: 2 to 3 s each on 4 vCPUs, summing to 94 s.", "Its runs, timed or not, include those on the perfect crystal, and any on an element, but not those behind its hull of competing phases."]}}